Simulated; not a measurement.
{"formula": "Sr2GaAlS5", "space_group": "Cmc2_1", "property": "relaxed structure and formation energy", "method": {"name": "r²SCAN", "program": "dft", "known_error": "On compounds other than oxides and halides in our tests, it missed measured formation enthalpies by 0.06 eV per atom and volumes by 1.6% on average. Its competing phases and elements may have used one too. Put on one zero, their energies agreed within 0.13 meV per atom in nine of ten, but about one magnetic run in fifty ended in another state."}, "notes": ["A learned potential took the relaxation's first steps, and DFT finished it. No distortion of lower symmetry was looked for, except any that an order of spins or orbitals brings, so the crystal may be unstable against one.", "The hull is built from a list of measured and predicted phases of these elements, in the same method. Most of those were relaxed by a learned potential and then loosely by DFT, which in a few left the potential's cell as it was.", "A label such as Sr1 counts that element's sites, in the structure's order.", "Our list of phases has no other structure of this formula, so none was compared.", "The gap in r²SCAN is typically 20 to 30% too narrow, by our tests."], "structure": {"cell": {"a": 3.729, "b": 17.856, "c": 12.011}, "sites": [["Sr", "4a", 0, 0.1155, 0], ["Sr", "4a", 0, 0.1249, 0.3768], ["Ga", "4a", 0, 0.4378, 0.232], ["Al", "4a", 0, 0.2247, 0.6558], ["S", "4a", 0, 0.045, 0.6249], ["S", "4a", 0, 0.2848, 0.0244], ["S", "4a", 0, 0.3125, 0.2875], ["S", "4a", 0, 0.3494, 0.6849], ["S", "4a", 0, 0.4955, 0.3961]], "relaxed_in": "r²SCAN", "before_relaxation": {"source": "a calculated one from the Alexandria database", "space_group": "Cmc2_1", "cell": {"a": 3.75, "b": 17.926, "c": 12.09}, "sites": [["Sr", "4a", 0, 0.1151, 0], ["Sr", "4a", 0, 0.1253, 0.3753], ["Ga", "4a", 0, 0.4374, 0.231], ["Al", "4a", 0, 0.2239, 0.6538], ["S", "4a", 0, 0.0461, 0.6226], ["S", "4a", 0, 0.284, 0.0221], ["S", "4a", 0, 0.3118, 0.2857], ["S", "4a", 0, 0.3493, 0.6836], ["S", "4a", 0, 0.4957, 0.3955]]}}, "values": {"formation_energy_eV_per_atom": -1.664, "energy_above_hull_meV_per_atom": 82, "cohesive_energy_eV_per_atom": 4.42, "band_gap_eV": 2.5, "gap_is_direct": false, "least_direct_gap_eV": 2.59, "density_g_per_cm3": 3.59, "volume_Å3_per_atom": 22.22, "magnetic_order": "none", "dimensions_of_bonding": 3, "is_polar": true, "nearest_neighbours_Å": {"Ga–S": 2.22, "Al–S": 2.25, "Sr–S": 2.97}, "neighbours": {"Sr1 and Sr2": "8 S at 2.97 to 3.52 Å", "Ga": "4 S (1 at 2.22, 2 at 2.29 and 1 at 2.33 Å) [GaS₄ tetrahedron, angles 101 to 116°]", "Al": "5 S (1 at 2.25, 2 at 2.45 and 2 at 2.53 Å) [AlS₅ square pyramid]", "S1": "2 Ga at 2.29 Å (109° apart) and 2 Sr at 3.23 and 3.30 Å", "S2": "2 Al at 2.45 Å (99° apart) and 3 Sr at 3.04 Å", "S3": "1 Ga at 2.33 Å, 2 Al at 2.53 Å and 3 Sr (2 at 3.41 and 1 at 3.52 Å)", "S4": "1 Al at 2.25 Å and 4 Sr (2 at 2.97 and 2 at 3.00 Å)", "S5": "1 Ga at 2.22 Å and 4 Sr (2 at 2.98 and 2 at 2.99 Å)"}, "shortest_distances_of_other_pairs_Å": {"Ga–Al": 3.57, "Sr–Sr": 3.73, "Ga–Ga": 3.73, "Al–Al": 3.73, "Sr–Al": 3.79, "Sr–Ga": 3.84}, "lowest_mixture_of_other_formulas": [{"formula": "SrAl2S4", "space_group": "Fddd", "share_of_atoms": 0.389, "formation_energy_eV_per_atom": -1.702, "structure_is_from": "the Materials Project"}, {"formula": "SrGa2S4", "space_group": "Fddd", "share_of_atoms": 0.389, "formation_energy_eV_per_atom": -1.379, "structure_is_from": "the Materials Project"}, {"formula": "SrS", "space_group": "Fm-3m", "share_of_atoms": 0.222, "formation_energy_eV_per_atom": -2.464, "structure_is_from": "the Materials Project"}], "energy_above_that_mixture_meV_per_atom": 82}, "notes_on_the_results": {"notes": ["Through its 8 S, Sr1 shares faces with 3 Sr, edges with 3 Sr, 2 Ga and 3 Al, and corners with 4 Sr, 2 Ga and 2 Al. Through its 8 S, Sr2 shares faces with 3 Sr, edges with 3 Sr and 3 Al, and corners with 4 Sr, 5 Ga and 2 Al. Through its 4 S, Ga shares edges with 2 Sr, and corners with 7 Sr, 2 Ga (Ga–S–Ga 109°) and 2 Al. Through its 5 S, Al shares edges with 6 Sr and 2 Al, and corners with 4 Sr and 2 Ga.", "The formation energy is relative to fcc Sr (ferromagnetic in r²SCAN, unlike the real metal; the moments lower that metal by about 8 meV per Sr atom), α-Ga, fcc Al and orthorhombic S₈.", "No moments survive from a start with parallel spins.", "The band gap is indirect, from Γ to the zone-boundary point k = (0, 1, 0). The least direct gap lies at Γ. Here k is in the reciprocal axes of the conventional cell."]}, "run_times": {"relaxation_and_ground_state": ["The learned potential PET-MAD, first guess at the structure, which DFT may not use (18 atoms): 12 s on 4 vCPUs (Intel Xeon).", "r²SCAN single point, 2 runs (18 atoms): 33 s (120 k-points) and 48 s (24 k-points, spin-polarised) on 4 vCPUs (AMD EPYC).", "r²SCAN relaxation (18 atoms, 24 k-points, 7 steps): 42 s on 4 vCPUs (AMD EPYC).", "r²SCAN single point with band energies (18 atoms, 24 k-points, bands at 48 k-points): 17 s on 16 vCPUs (AMD EPYC).", "r²SCAN single point with band energies (18 atoms, 24 k-points, bands at 8 k-points): 23 s on 4 vCPUs (AMD EPYC).", "Together these used 15 vCPU-minutes."]}}